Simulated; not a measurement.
{"formula": "KPaAs2", "space_group": "R-3m", "property": "relaxed structure and formation energy", "method": {"name": "r²SCAN+rVV10", "program": "dft", "known_error": "On compounds of Pa to Cm in our tests, with or without rVV10, it missed over 50 measured formation enthalpies by 0.07 to 0.08 eV per atom and 147 volumes by 2.2% on average. Its competing phases and elements may have used any of our builds. Put on one zero, their energies agreed within 0.13 meV per atom in nine of ten, but about one magnetic run in fifty ended in another state."}, "notes": ["A learned potential took the relaxation's first steps, and DFT finished it. No distortion of lower symmetry was looked for, except any that an order of spins or orbitals brings, so the crystal may be unstable against one.", "The values with spin–orbit coupling rest on a further run, with no atom moved. All the others leave it out. With Pa to Cm we haven't tested the coupling's effect on the formation energy against measurement, and it can differ much between functionals and between programs.", "The hull is built from a list of measured and predicted phases of these elements, in the same method. Most of those were relaxed by a learned potential and then loosely by DFT, which in a few left the potential's cell as it was.", "In our tests the cohesive energies of Th to Cm missed by up to 1 eV per atom.", "The formation energy is relative to bcc K, tetragonal Pa and grey As.", "Our list of phases has no other structure of this formula, so none was compared.", "Few compounds of Pa have been made, so a missing competing phase is likelier than usual.", "Protactinium has no stable isotope, so this crystal is radioactive.", "The gap in r²SCAN+rVV10 is typically 20 to 30% too narrow, by our tests."], "values": {"formation_energy_eV_per_atom": -0.997, "energy_above_hull_meV_per_atom": 0, "cohesive_energy_eV_per_atom": 4.47, "band_gap_eV": 1.32, "gap_is_direct": false, "least_direct_gap_eV": 1.38, "density_g_per_cm3": 5.92, "volume_Å3_per_atom": 29.44, "magnetic_order": "none", "formation_energy_with_spin_orbit_eV_per_atom": -1.016, "band_gap_with_spin_orbit_eV": 1.22, "least_direct_gap_with_spin_orbit_eV": 1.27, "dimensions_of_bonding": 3, "is_polar": false, "nearest_neighbours_Å": {"Pa–As": 2.85, "K–As": 3.38}, "neighbours": {"K": "6 As at 3.38 Å [KAs₆ octahedron, angles 78 to 102°]", "Pa": "6 As at 2.85 Å [PaAs₆ octahedron, angles 83 to 97°]", "As": "3 Pa at 2.85 Å and 3 K at 3.38 Å"}, "lowest_mixture_of_other_formulas": [{"formula": "Pa3As4", "space_group": "I-43d", "share_of_atoms": 0.583, "formation_energy_eV_per_atom": -1.184, "structure_is_from": "the Materials Project"}, {"formula": "K5As4", "space_group": "C2/m", "share_of_atoms": 0.321, "formation_energy_eV_per_atom": -0.586, "structure_is_from": "the Materials Project"}, {"formula": "K3As", "space_group": "P6_3/mmc", "share_of_atoms": 0.095, "formation_energy_eV_per_atom": -0.468, "structure_is_from": "the Materials Project"}], "energy_above_that_mixture_meV_per_atom": -73}, "structure": {"cell": {"a": 4.253, "c": 22.55}, "sites": [["K", "3a", 0, 0, 0], ["Pa", "3b", 0, 0, 0.5], ["As", "6c", 0, 0, 0.2304]], "relaxed_in": "r²SCAN+rVV10", "before_relaxation": {"source": "a calculated one from the Alexandria database", "space_group": "R-3m", "cell": {"a": 4.291, "c": 22.855}, "sites": [["K", "3a", 0, 0, 0], ["Pa", "3b", 0, 0, 0.5], ["As", "6c", 0, 0, 0.2292]]}}, "notes_on_the_results": {"notes": ["Through its 6 As, Pa shares edges with 6 Pa. That count leaves out K.", "The relaxed crystal is itself among the listed phases, one from Alexandria.", "No moments survive from a start with parallel spins.", "The band gap is indirect, from a point near k = (0.2, 0.2, 1.38) to a point near k = (0, 0.2, 1.4). The least direct gap lies at a point near k = (0.19, 0.18, 1.39). Here k is in the reciprocal axes of the conventional cell."]}, "run_times": {"relaxation_and_ground_state": ["The learned potential PET-MAD, first guess at the structure, which DFT may not use (4 atoms): 9 s on 4 vCPUs (Intel Xeon).", "r²SCAN+rVV10 single point, 3 runs (4 atoms): from 6 s (50 k-points) to 12 s (100 k-points, spin-polarised) on 4 vCPUs (Intel Xeon), summing to 28 s.", "r²SCAN+rVV10 relaxation (4 atoms, 100 k-points, 5 steps): 9 s on 4 vCPUs (Intel Xeon).", "r²SCAN+rVV10 single point with band energies, 3 runs (4 atoms, 81 k-points): from 5 s (bands at 15 k-points) to 12 s (bands at 70 k-points) on 4 vCPUs (Intel Xeon), summing to 24 s.", "r²SCAN+rVV10+SOC single point with band energies (4 atoms, 50 k-points, bands at 12 k-points): 7 s on 4 vCPUs (Intel Xeon).", "Together these used 5.1 vCPU-minutes."]}}